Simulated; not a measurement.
{"formula": "MgCo6Ge6", "space_group": "Immm", "property": "orbital make-up of the electronic states", "method": {"name": "r²SCAN, with Löwdin's projections of the states", "program": "our DFT code", "known_error": "In our tests on 61 crystals, our DFT code and VASP agreed within 0.05 eV on a centre and 1 point on a share nine times in ten, but another choice of orbitals often changes a share by 10 to 60% of itself, and typically moves a centre by 0.1 eV, or by 0.3 for an early metal's d and 0.7 for a metal's p."}, "notes": ["Our DFT code projects the states on free atoms' orbitals, made orthogonal by Löwdin's method, and our own script averages over energy, so counts and shares are approximate.", "A shell's centre is the mean energy of the middle 80% of its filled states, over all its element's atoms, and its marks are the means around their 10% and 90% points. Its count includes its share of the bonds, so a formally empty shell has one too.", "Energies are from the Fermi level, and states are counted down to −12 eV, or −17 for Ge 4s and Ge 4p. A shell may have gaps between its marks, so its centre is a mean and needn't be a level. Weight in a distant band can pull a mark far out, and the centre too.", "Densities of states are of both spins, and are converged to about 5%, except beside narrow peaks and in dips. Those at the Fermi level are averaged over about 0.1 eV, so beside a steep edge they take in its tail.", "The rest of the states lies in shells that aren't named, such as most elements' outer s, or in no orbital, as between the atoms. Most metals' empty p shells aren't projected on, so their neighbours' counts and shares take in part of that weight.", "The remaining notes are on the crystal's structure and ground state.", "r²SCAN puts the magnetic metals Cr, Fe and Co too low in energy beside many of their compounds, so one that has been made can seem unstable, most of all where that element is among its competing phases."], "values": {"filled_shells": {"Co 3d": {"electrons_per_atom": 8.0, "centre_eV": -1.8, "lower_mark_eV": -4.0, "upper_mark_eV": -0.5}, "Ge 4s": {"electrons_per_atom": 1.5, "centre_eV": -9.29, "lower_mark_eV": -12.1, "upper_mark_eV": -4.4}, "Ge 4p": {"electrons_per_atom": 3.0, "centre_eV": -4.25, "lower_mark_eV": -8.6, "upper_mark_eV": -1.6}}, "states_at_the_fermi_level_per_eV_per_atom": 0.29, "mean_states_per_eV_per_atom_in_ranges_from_the_fermi_level": {"−1.5 to 0 eV": 1.19, "−0.3 to 0 eV": 0.42, "0 to 0.3 eV": 0.28, "0 to 1.5 eV": 0.43}, "shares_at_the_fermi_level_percent": {"Co 3d": 71, "Ge 4p": 22, "Ge 4s": 2, "the rest": 4}, "states_at_the_fermi_level_per_eV_per_atom_of_its_element": {"Co 3d": 0.44, "Ge 4s": 0.014, "Ge 4p": 0.14}}, "structure": {"cell": {"a": 5.024, "b": 7.615, "c": 8.691}, "sites": [["Mg", "2a", 0, 0, 0], ["Co", "4h", 0, 0.2472, 0.5], ["Co", "8k", 0.25, 0.25, 0.25], ["Ge", "4g", 0, 0.3375, 0], ["Ge", "4i", 0, 0, 0.3331], ["Ge", "4j", 0.5, 0, 0.1661]], "relaxed_in": "r²SCAN", "starting_structure": "a calculated one from the Alexandria database"}, "ground_state": {"method": "r²SCAN", "program": "our DFT code", "energy_above_hull_meV_per_atom": 52, "magnetic_order": "none"}, "notes_on_the_results": {"notes": ["Within 1.5 eV of the Fermi level the density of states, per eV and atom and averaged over about 0.1 eV, is highest (2.30) at −0.75 eV. It stays above half of that from −0.97 to −0.33 eV. Within 1.5 eV of the Fermi level it is lowest (0.25) at +0.35 eV."]}, "run_times": {"this_property": ["Our DFT code, r²SCAN single point with density of states (13 atoms, 8×8×8 k-mesh, 15×15×15 k-mesh for the density of states): 41 s on 16 vCPUs (AMD EPYC)."]}}